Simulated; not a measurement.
{"formula": "Al(NH3)2Br3", "space_group": "C2/m", "property": "refractive index and optical absorption", "method": {"name": "r²SCAN+rVV10 by independent particles, moved to HSE06's gap, without excitons, local fields, phonons or spin–orbit coupling", "program": "dft", "known_error": "In our tests on 54 crystals with direct gaps over 1.2 eV, it missed the refractive index measured below the gap by 3% on average, while Abbe numbers were about a quarter too high, and absorption near the edge was often only half the measured."}, "notes": ["Local fields would lower the index and the absorption most for light polarised perpendicular to its chains.", "The onsets rest on HSE06's gap, which is too narrow in such halides, and leave out excitons, which lower a real edge and so take back part of that error. In our tests on five, that gap lay from 1.5 eV under the measured edge of absorption to 0.3 above it.", "The remaining notes are on the crystal's structure and ground state.", "The gap in r²SCAN+rVV10 is typically 20 to 30% too narrow, by our tests."], "caution": "The crystal's structure or ground state is in some doubt; see the notes after the results.", "structure": {"cell": {"a": 11.295, "b": 5.18, "c": 7.501, "beta": 130.97}, "sites": [["Al", "2a", 0, 0, 0], ["N", "4i", 0.007, 0, 0.744], ["H", "4i", 0.1024, 0, 0.419], ["H", "8j", 0.065, 0.1588, 0.7535], ["Br", "2b", 0, 0.5, 0], ["Br", "4i", 0.2894, 0, 0.2907]], "relaxed_in": "r²SCAN+rVV10", "starting_structure": "a calculated one, made by putting other elements into a structure from the Materials Project or the Crystallography Open Database and relaxing it with the learned potential PET-OMat"}, "values": {"refractive_index_at_long_wavelengths": 1.78, "electronic_permittivity": 3.16, "refractive_index_at_589_nm": 1.81, "refractive_index_at_589_nm_by_polarisation": {"at 7° from c": 1.72, "nearly perpendicular to the bc plane": 1.84, "along b": 1.86}, "birefringence_at_long_wavelengths": 0.123, "birefringence_at_589_nm": 0.134, "abbe_number": 38, "onset_of_direct_absorption_at_1_per_μm_eV": 5.28, "onset_above_band_gap_eV": 0.58, "onset_of_direct_absorption_at_10_per_μm_eV": 5.87, "direct_absorption_at_589_nm_per_μm": 0, "efficiency_of_an_ideal_solar_cell_0.5_μm_thick_by_direct_absorption_percent": 0.0}, "ground_state": {"method": "r²SCAN+rVV10", "program": "dft", "energy_above_hull_meV_per_atom": 15, "magnetic_order": "none"}, "notes_on_the_results": {"notes": ["Every transition is moved up by 0.61 eV, which makes the least direct gap 5.18 eV, as in HSE06. The band gap in HSE06 is 4.70 eV, and without phonons nothing is absorbed between the two.", "The transition across r²SCAN+rVV10's least direct gap, at Γ, is weak: its Kane energy 2|p|²/m is 0.92 eV, as a mean over polarisations. The first transition at that point whose mean Kane energy is 1 eV or more lies 0.08 eV higher.", "Some polarisation reaches 1 per μm at 5.24 eV, and at 5.38 eV all of them do, a spread of 0.14 eV. The first polarisation lies nearly perpendicular to the ab plane and the last along b, 90° apart.", "Up to 12 eV, the mean ε₂, smoothed by 0.1 eV, has a peak of 6.4 at 8.7 eV.", "The remaining notes are on the crystal's structure and ground state.", "The crystal lies 15 meV per atom above another structure of this formula, one built by analogy with a form of ScN₂H₆Br₃, in space group P-1."]}, "run_times": {"this_property": ["HSE06 single point with band energies (12 atoms, 36 k-points, bands at 2 k-points): 9 s on 16 vCPUs (AMD EPYC).", "r²SCAN+rVV10 single point with independent-particle optics (12 atoms, 96 k-points, 48-point k-mesh for the optics, 57 bands, k·p interpolation between the k-points): 16 s on 4 vCPUs (AMD EPYC).", "r²SCAN+rVV10 single point with independent-particle optics (12 atoms, 96 k-points, 1 k-point for the optics, 24 empty bands): 11 s on 4 vCPUs (AMD EPYC).", "Together these used 4.2 vCPU-minutes."]}}